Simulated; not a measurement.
{"formula": "MoS2", "space_group": "R3m", "property": "point defect", "of": {"defect": "interstitial Mo"}, "method": {"name": "HSE06 supercell at one k-point, with the atoms relaxed from where r²SCAN+rVV10 left them after a search in PBEsol, and corrected for its size, with r²SCAN+rVV10's changes of energy in a larger supercell of 96 atoms", "program": "VASP 6.6.1, with our DFT code for the band gap and the permittivities, and pydefect 0.10.1 for the correction", "known_error": "This sort of defect wasn't checked systematically, but donors' levels deeper than 0.1 eV were 0.3 eV from measured ones on average, and anion vacancies' 0.5 eV; those tests had no larger supercell and no relaxation in the hybrid."}, "notes": ["Charges from +4 to −4 were calculated, in a supercell of 48 atoms whose images lie 9.6 Å apart. There, at one mean-value k-point, away from Γ, VASP relaxed 40 defect structures with PBEsol, and then, with r²SCAN+rVV10, the best at each charge that the defect held. A relaxation stops, often at its first step in the second functional, once it is predicted to gain under 4 meV more in the first or 8 meV in the second, and that gain is counted. One that runs out of steps may have up to 50 meV left. The size correction (after Kumagai and Oba) uses a static permittivity of 5.9 to 15.0 by axis.", "Where Mo has a partly filled d or f shell, its levels are less sure, since its starting structures and spins are r²SCAN's, and a hybrid too can misplace such a shell.", "Each charge's spin was chosen in PBEsol, at a k-point that splits degenerate levels, so a higher one may be the true one. Only its likeliest places were calculated, so a lower one may have been missed. Only the nearest neighbours are listed, so longer bonds may be left out."], "caution": "Some of these results are doubtful; see the notes after them.", "values": {"host_band_gap_eV": 1.31}, "structure": {"cell": {"a": 3.175, "c": 18.582}, "sites": [["Mo", "3a", 0, 0, 0], ["S", "3a", 0, 0, 0.2497], ["S", "3a", 0, 0, 0.417]], "relaxed_in": "r²SCAN+rVV10", "starting_structure": "a measured one from the Crystallography Open Database"}, "ground_state": {"method": "r²SCAN+rVV10", "program": "our DFT code", "energy_above_hull_meV_per_atom": 0, "magnetic_order": "none"}, "notes_on_the_results": {"notes": ["VASP then relaxed the perfect cell and nine of the defect's structures in HSE06, on the same lattice but without dispersion forces. The perfect cell's atoms moved by up to 0.02 Å, which gained 0.16 eV, and the defect's structures were given the same moves beforehand. The valence-band top is the perfect cell's highest level, moved by r²SCAN's step from its k-point to the true top. The gap of 1.31 eV is HSE06's by our DFT code on r²SCAN's structure, less the 0.11 eV by which relaxing narrowed it at the cell's k-point.", "With r²SCAN+rVV10, VASP also relaxed the states that are stable or nearly so in a larger supercell, of 96 atoms whose images lie 12.7 Å apart, and corrected them likewise. That changed their energies by −0.05 eV at +2, +0.07 eV at +1, +0.21 eV at 0, +0.18 eV at −1 and +0.14 eV at −2. HSE06 wasn't run in that cell, and its energies at those charges are given the same changes. A still larger cell might move a level by up to as much again, either way.", "As the Fermi level rises through the gap, the defect's charge goes from +2 to +1, then 0. (+2/+1) lies 0.51 eV above the valence-band top and 0.81 eV below the conduction-band bottom. (+1/0) lies 1.20 eV above the valence-band top and 0.11 eV below the conduction-band bottom. No negative state was found to be stable in the gap (though the crossing (0/−2) lies only 0.25 eV inside the conduction band).", "Counting from the valence-band top, the study from r²SCAN+rVV10's energies, in HSE06's gap of 1.42 eV on r²SCAN's structure, has (+2/+1) at 0.41 eV; (+1/0) at 1.07 eV.", "At a charge of +2, it has 6 S at 2.34 to 2.50 Å. At a charge of +1, with one unpaired electron and 65% of the atoms' spin on one Mo, it has 6 S at 2.35 to 2.49 Å. At a charge of 0, it has 6 S at 2.32 to 2.53 Å and 1 Mo at 2.82 Å.", "The defect's own relaxation in HSE06 gained 0.01 eV at +4, 0.01 eV at +3, 0.01 eV at +2, 0.01 eV at +1, 0.02 eV at 0, 0.03 eV at −2, 0.02 eV at −3 and 0.02 eV at −4.", "At a charge of +2 the defect can capture an electron from the conduction-band bottom, which frees 0.81 eV. The atoms then move, by 1.0 amu^½ Å in mass-weighted distance, and give 0.04 eV to phonons, so the emission peaks at 0.77 eV. They relax too little within the cell for the phonons' energy to be told from noise, but by a classical estimate the band is 0.11 eV wide at half its height at 300 K. As it came, that energy is 31 meV, for a Huang–Rhys factor of 1.3, which is only for information. The two states' parabolas cross 3.5 eV up, which is the classical barrier to capture without light. Any error in HSE06's gap passes into these energies. With so little relaxation the barrier can't be told from noise either. In our one test, HSE06 put the emission of C in GaN 0.6 eV too low.", "These further numbers aren't settled. A state at a charge of −1 isn't counted, since a carrier is held only weakly or loosely, and a distortion that wasn't calculated might trap it. If it is counted, then by HSE06's own states, at +4, +3, +2, +1, 0, −1, −2, −3 and −4, the uncounted state at a charge of −1 misses being stable by 0.09 eV.", "The remaining notes are on the crystal's structure and ground state.", "At its size, the gap in r²SCAN+rVV10 is typically 20 to 40% too narrow, by our tests, and can be under half the real one."]}, "run_times": {"this_property": ["Our DFT code, r²SCAN single point, 2 runs (3 atoms): 2 s (196 k-points) and 3 s (722 k-points) on 4 vCPUs (AMD EPYC).", "Our DFT code, r²SCAN single point with band energies, 3 runs (3 atoms): from 6 s (196 k-points, bands at 38 k-points) to 9 s (196 k-points, bands at 151 k-points) on 4 vCPUs (AMD EPYC), summing to 23 s.", "Our DFT code, HSE06 single point with band energies (3 atoms, 432 k-points, bands at 2 k-points): 18 s on 16 vCPUs (AMD EPYC).", "Our DFT code, r²SCAN DFPT Γ-point phonons, permittivity and Born charges with their ground state (3 atoms, 338 k-points, further k-points of its own for the field's response): 28 s on 4 vCPUs (AMD EPYC).", "pydefect, finite-size charge corrections, 55 runs: 2 to 5 s each on 4 vCPUs, summing to 2.2 min.", "Its runs, timed or not, include those on the perfect crystal, and the semilocal search for the defect's structures."]}}